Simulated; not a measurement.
{"formula": "CuAs4S3Cl", "space_group": "Pbcm", "property": "refractive index and optical absorption", "method": {"name": "r²SCAN+rVV10 by independent particles, moved to HSE06's gap, without excitons, local fields, phonons or spin–orbit coupling", "program": "dft", "known_error": "In our tests on 54 crystals with direct gaps over 1.2 eV, it missed the refractive index measured below the gap by 3% on average, while Abbe numbers were about a quarter too high, and absorption near the edge was often only half the measured."}, "notes": ["Local fields would lower the index and the absorption most for light polarised perpendicular to its chains.", "The onsets share the error of HSE06's gap. In our tests on 80 compounds of Cu or Ag, HSE06 missed the measured gap by 0.35 eV on average, and was usually too narrow.", "The remaining notes are on the crystal's structure and ground state.", "r²SCAN binds monovalent Cu in halides too weakly against divalent Cu and the metal, by 0.3 to 0.5 eV for each Cu atom in our tests against measurement. So it makes the real CuCl, CuBr and CuI unstable, and halides with less Cu too stable.", "r²SCAN+rVV10 puts Cu's and Ag's filled d levels too high, so such a compound's gap is typically 0.6 to 1.1 eV too narrow, and can close."], "structure": {"cell": {"a": 10.944, "b": 11.03, "c": 7.141}, "sites": [["Cu", "4c", 0.1954, 0.25, 0], ["As", "4d", 0.2513, 0.7149, 0.25], ["As", "4d", 0.431, 0.4409, 0.25], ["As", "8e", 0.1402, 0.5541, 0.0761], ["S", "4d", 0.4427, 0.6436, 0.25], ["S", "8e", 0.2948, 0.0736, 0.5088], ["Cl", "4d", 0.0556, 0.2353, 0.25]], "relaxed_in": "r²SCAN+rVV10", "starting_structure": "a calculated one from the Materials Project"}, "values": {"refractive_index_at_long_wavelengths": 2.66, "electronic_permittivity": 7.06, "refractive_index_at_589_nm": 2.92, "refractive_index_at_589_nm_by_polarisation": {"along a": 2.98, "along b": 2.97, "along c": 2.8}, "birefringence_at_long_wavelengths": 0.15, "birefringence_at_589_nm": 0.184, "abbe_number": null, "onset_of_direct_absorption_at_1_per_μm_eV": 2.65, "onset_above_band_gap_eV": 0.32, "onset_of_direct_absorption_at_10_per_μm_eV": 3.0, "direct_absorption_at_589_nm_per_μm": 0, "efficiency_of_an_ideal_solar_cell_0.5_μm_thick_by_direct_absorption_percent": 8.6}, "ground_state": {"method": "r²SCAN+rVV10", "program": "dft", "energy_above_hull_meV_per_atom": 14, "magnetic_order": "none"}, "notes_on_the_results": {"notes": ["Every transition is moved up by 0.59 eV, which makes the least direct gap 2.33 eV, as in HSE06. That is also its band gap.", "The transition across r²SCAN+rVV10's least direct gap, at Γ, is forbidden or nearly so: its Kane energy 2|p|²/m is under 0.01 eV. The first transition at that point whose mean Kane energy is 1 eV or more lies 0.88 eV higher.", "Direct absorption that is under 1 per μm, but can still matter in a thick piece, begins at the least direct gap of 2.33 eV.", "Some polarisation reaches 1 per μm at 2.59 eV, and at 2.72 eV all of them do, a spread of 0.13 eV. By axis, it is first reached at 2.72 eV along a, 2.72 eV along b and 2.59 eV along c.", "Up to 9 eV, the mean ε₂, smoothed by 0.1 eV, has peaks of 9.0 at 4.4 eV and 8.2 at 5.9 eV.", "The mean index rises by 0.3073 from 656 to 486 nm, for an Abbe number of 6.3, which doesn't count, since the crystal absorbs at or near those wavelengths.", "Sunlight (AM1.5G) offers 8.5 mA/cm² above the band gap of 2.33 eV, of which a film 500 nm thick on a mirror, with no reflection at its front, absorbs 4.7. With only the radiative loss of a perfect absorber with that gap, a film's efficiency would be 8.6%."]}, "run_times": {"this_property": ["HSE06 single point with band energies (36 atoms, 12 k-points, bands at 6 k-points): 44 s on 32 vCPUs (AMD EPYC).", "r²SCAN+rVV10 single point with independent-particle optics (36 atoms, 24 k-points, 12-point k-mesh for the optics, 366 bands, k·p interpolation between the k-points): 72 s on 16 vCPUs (AMD EPYC).", "r²SCAN+rVV10 single point with independent-particle optics (36 atoms, 24 k-points, 1 k-point for the optics, 61 empty bands): 45 s on 16 vCPUs (AMD EPYC).", "Together these used 55 vCPU-minutes."]}}